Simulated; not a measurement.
{"subject": "ZnSe with Br on 3.12% of the Se sites (6.9×10²⁰ cm⁻³)", "series": ["Dopants on 3.12% of the Se sites of ZnSe (6.9×10²⁰ cm⁻³)", "Br on Se in ZnSe"], "host": {"name": "ZnSe", "space_group": "F-43m", "conventional_vectors_ang": {"a": [5.667, 0.0, 0.0], "b": [0.0, 5.667, 0.0], "c": [0.0, 0.0, 5.667]}, "about": "Its lattice was relaxed beforehand in our DFT code, with r²SCAN.", "conduction_edge_at": "Γ", "valence_edge_at": "Γ"}, "cell": {"about": "One neutral dopant in a periodic cell with the undoped lattice, so the dopants form an ordered array, all of them substitutional, with no pairs, clusters or compensating defects. It doesn't show whether so much can be dissolved, or how much of it would be active in a real sample. In particular, one neutral dopant can't form a negative DX centre by taking another's electron.", "formula": "Zn32Se31Br", "nearest_dopants_apart_ang": 11.3, "vectors_ang": [[11.333, 0.0, 0.0], [0.0, 11.333, 0.0], [0.0, 0.0, 11.333]]}, "structure": {"method": "r²SCAN in VASP 6.6.1 (our patched build), on a k-mesh of 3×3×3, through Γ, with our own optimiser. PBEsol first relaxed 6 starts with no symmetry in a cell of 64 atoms: the dopant on its site, with its neighbours moved out or in, with a bond broken in either of two ways, and shaken. r²SCAN then relaxed the lowest few there, each with the symmetry that it nearly had, and the best once more with no symmetry and a bond stretched. A form with less symmetry is taken only if it's lower by about 0.03 eV. In r²SCAN, a dopant whose valence differs from the replaced atom's began with a moment, and unless one is given lost it, or was lower without it. A hybrid's own relaxation, which wasn't run, might trap a carrier that this leaves free.", "site": "Se site, beside 4 Zn", "point_group": "-43m", "keeps_the_site's_symmetry": true, "dopant's_move_ang": 0.0, "bonds_ang": ["Zn 2.680", "Zn 2.680", "Zn 2.680", "Zn 2.680"], "the_replaced_atom's_bonds_ang": ["Zn 2.454", "Zn 2.454", "Zn 2.454", "Zn 2.454"], "atoms_near_the_dopant_ang": ["Br 0.000 0.000 0.000", "Zn 1.547 -1.547 1.547", "Zn -1.547 -1.547 -1.547", "Zn 1.547 1.547 -1.547", "Zn -1.547 1.547 1.547", "Se 0.019 2.844 2.844", "Se -0.019 2.844 -2.844", "Se -0.019 -2.844 2.844", "Se 0.019 -2.844 -2.844", "Se 2.844 0.019 2.844", "Se 2.844 -0.019 -2.844", "Se 2.844 2.844 0.019", "Se 2.844 -2.844 -0.019", "Se -2.844 -0.019 2.844", "Se -2.844 0.019 -2.844", "Se -2.844 2.844 -0.019", "Se -2.844 -2.844 0.019"]}, "lattice_strain": {"method": "r²SCAN in VASP 6.6.1 (our patched build): the doped cell's stress, less the undoped cell's and corrected for the plane waves' cutoff and the forces left on its atoms, over the host's stiffness. This is the strain that would free the cell, to first order, averaged over the dopant's orientations. It includes the free carriers' own effect. The bands below are at the undoped lattice, and the gap's further change is the undoped host's under this strain, in r²SCAN.", "known_error": "Against measured lattices, for 17 dopants in Si, Ge, diamond, GaAs, GaSb and two oxides, the median error in the strain over the dopants' density was 0.25 Å³, or 9%, with every sign right, which passed our check. In those oxides, Nb's in SrTiO₃ was 1% too large, and Sn's in In₂O₃ 37% too small. It has no layered host. ", "mean_linear_strain_percent": 0.436, "linear_strain_over_the_dopants'_density_ang3": 6.35, "gap's_further_change_eV": -0.056}, "bands": {"method": "Each method is a self-consistent run in VASP 6.6.1 (our patched build) on the structure above, with a Gaussian smearing of 0.08 eV and no spin–orbit coupling. Our own script unfolds its orbitals by projecting them on the host's Bloch states. A doped cell's band edge is where most of the weight of the host's edge state has gone, so the dopant's own states may lie in the gap beyond it. Where the dopant splits degenerate states, an edge or valley is the mean of those that fold onto one k-point of the cell. Changes are from the same cell with no dopant, and an edge's own shift is against the mean potential at the cores of the host's atoms beyond the dopant's neighbours. A share on an atom is that of the weight within all the atoms' spheres. Carriers count as free where over half of their orbital (or 35%, if that gives a whole number of them) lies on the host's few states nearest the edge, or nearly all on its nearest dozen, and the edge itself holds some. Two filled orbitals that share one such state evenly count as one. The plane waves reach 430 eV, with the PAW files Br_GW, Se_GW and Zn_GW. The undoped host's Fermi surface for that many carriers comes from fine k-meshes of its primitive cell, in the same method, at 0 K, and gives the rigid bands' values. The unfolded band's shift and slope at 2 pairs of k-points then give the values with the dopant, and those with the same carriers in a uniform background in its place. Those points lie away from the array's Bragg planes, on HSE06's surface for the nearest of 0.5, 1, 2 or 3 carriers in the cell. An ordered array also slows an orbital just by mixing in the host's states that it folds nearby, as a random alloy wouldn't. So the slope is divided by that which the same mixture of up to 14 of the nearest would have in the rigid bands. The Fermi level and the edges keep the array's repulsion between those states, except among nearly level ones, whose mean is taken. The optical mass is ne²/ε₀ωp², with ωp unscreened, so a measured plasma edge lies lower by about √ε∞. It has no enhancement by phonons. None of these functionals has the carriers' dynamical screening, which narrows a real doped crystal's gap, and only the hybrid has part of their exchange. The absorption edge is the lowest vertical transition that the carriers don't block, whether or not it's allowed, with no excitons or band tails. The band that holds no carriers is taken to shift as its edge does. The array folds host states near the conduction edge onto each other, and the dopant's self-consistent potential mixes them. The scattering potential is the root-mean-square matrix element between those that first become nearly level, about 1.38 eV from the edge and 0.55 Å⁻¹ apart, times the cell's volume. Where a second band is nearly level at the same wavevector, the mean includes the element with it too, which may be zero by symmetry. In the Born approximation the rate of scattering between them goes as its square. It isn't a mobility, and says nothing of scattering between other states. It's left out where the dopant mixes them strongly with further levels.", "known_error": "The masses missed our check against measured plasma energies: for 10 pairs of host and dopant, HSE06's median error was 32%, and the meta-GGAs' 19 to 34%. In HSE06, Mo in In₂O₃ got no mass, and counts as a miss. P in Ge was within 1%, Sn in In₂O₃ about 10% too light, C in GaAs 45% too heavy, and Nb in SrTiO₃ 65% too light. Two labs' masses for Al in ZnO themselves differ by a factor of 1.8. The rise of the absorption edge, or of the Fermi level over the valence edge, missed our check: for 10 donors in oxides and GaN, HSE06's was always above the measured one, by a median of 0.24 eV, or 82%, and the meta-GGAs' by 0.23 to 0.29 eV. It had the right order in 39 of the 41 pairs of one lab's samples that differ by over 0.05 eV. The gap's narrowing by carriers missed our check: for Si in β-Ga₂O₃ and Zn in GaAs, HSE06 gave only about 12% of that inferred from measurements, and the meta-GGAs about 5%. In our tests on F in ZnO and Al in Si, a cutoff of 620 eV with finer grids moved the meta-GGAs' change of gap, Fermi level and mass by at most 1%. For Al in 54 atoms of Si, a finer k-mesh moved HSE06's by 3%, 1% and under 1%. The array's shape matters. For 147 dopants in two shapes of cell, scaled to one concentration, r²SCAN's change of gap differed by a median of 0.012 eV (28% of it), and for one in ten by over 0.04 eV, or more than its own size. Between two shapes of cell, for 120 donors and acceptors in r²SCAN, the dopant's effect on the Fermi level differed by a median of 0.006 eV (2% of its depth), and for one in ten by over 0.04 eV (9%). Its effect on the mass differed by under 4% of the mass for nine in ten. ", "HSE06, a screened hybrid": {"k_mesh": "2×2×2, shifted off Γ", "spin": "It was run without spin.", "outcome": "Each dopant gives 1 free electron to the host's conduction band, or 6.9×10²⁰ cm⁻³.", "undoped_gap_eV": 2.381, "gap_change_eV": -0.061, "conduction_edge": {"shift_eV": -0.132, "weight_kept_percent": 99, "on_the_dopant_percent": 1.2}, "valence_edge": {"shift_eV": -0.071, "weight_kept_percent": 97, "on_the_dopant_percent": 0.8}, "free_electrons": {"with_the_dopant": {"fermi_level_above_the_conduction_edge_eV": 1.197, "fermi_level_above_the_valence_edge_eV": 3.516, "absorption_edge's_rise_eV": 1.233, "optical_mass_in_electron_masses": 0.368, "unscreened_plasma_energy_eV": 1.6}, "undoped_in_a_uniform_background": {"gap_change_eV": -0.075, "fermi_level_above_the_conduction_edge_eV": 1.217, "absorption_edge's_rise_eV": 1.24, "optical_mass_in_electron_masses": 0.363, "unscreened_plasma_energy_eV": 1.61}, "undoped_with_rigid_bands": {"fermi_level_above_the_conduction_edge_eV": 1.194, "absorption_edge's_rise_eV": 1.292, "optical_mass_in_electron_masses": 0.369, "unscreened_plasma_energy_eV": 1.6}}, "band_at_the_fermi_surface": {"slope_over_the_undoped_band's": 1.0, "at_each_pair_of_k_points": [1.0, 1.0], "with_only_the_seven_nearest_put_down_to_the_array": 1.0, "with_the_array's_own_slowing": 0.99, "weight_kept_percent": 97, "on_the_dopant_percent": 2.0, "mostly_in_its_shell": "s", "on_the_replaced_atom_when_undoped_percent": 1.8}, "scattering_potential_for_electrons_eV_ang3": 21.0}, "r²SCAN, a meta-GGA": {"k_mesh": "6×6×6, shifted off Γ", "spin": "It was run without spin.", "outcome": "Each dopant gives 1 free electron to the host's conduction band, or 6.9×10²⁰ cm⁻³.", "undoped_gap_eV": 1.851, "gap_change_eV": -0.005, "conduction_edge": {"shift_eV": -0.069, "weight_kept_percent": 99, "on_the_dopant_percent": 1.1}, "valence_edge": {"shift_eV": -0.064, "weight_kept_percent": 97, "on_the_dopant_percent": 0.8}, "free_electrons": {"with_the_dopant": {"fermi_level_above_the_conduction_edge_eV": 1.148, "fermi_level_above_the_valence_edge_eV": 2.993, "absorption_edge's_rise_eV": 1.237, "optical_mass_in_electron_masses": 0.394, "unscreened_plasma_energy_eV": 1.55}, "undoped_in_a_uniform_background": {"gap_change_eV": -0.016, "fermi_level_above_the_conduction_edge_eV": 1.167, "absorption_edge's_rise_eV": 1.246, "optical_mass_in_electron_masses": 0.389, "unscreened_plasma_energy_eV": 1.56}, "undoped_with_rigid_bands": {"fermi_level_above_the_conduction_edge_eV": 1.164, "absorption_edge's_rise_eV": 1.258, "optical_mass_in_electron_masses": 0.389, "unscreened_plasma_energy_eV": 1.56}, "rigid_bands'_change_with_spin_orbit_coupling": {"fermi_level's_depth_eV": 0.002, "optical_mass_percent": 0}}, "band_at_the_fermi_surface": {"slope_over_the_undoped_band's": 0.99, "at_each_pair_of_k_points": [0.99, 0.99], "with_only_the_seven_nearest_put_down_to_the_array": 0.99, "with_the_array's_own_slowing": 0.98, "weight_kept_percent": 97, "on_the_dopant_percent": 1.9, "mostly_in_its_shell": "s", "on_the_replaced_atom_when_undoped_percent": 1.7}, "scattering_potential_for_electrons_eV_ang3": 13.0}, "TASK, a meta-GGA made for band gaps": {"k_mesh": "6×6×6, shifted off Γ", "spin": "It was run without spin.", "outcome": "Each dopant gives 1 free electron to the host's conduction band, or 6.9×10²⁰ cm⁻³.", "undoped_gap_eV": 2.813, "gap_change_eV": -0.026, "conduction_edge": {"shift_eV": -0.095, "weight_kept_percent": 99, "on_the_dopant_percent": 1.1}, "valence_edge": {"shift_eV": -0.069, "weight_kept_percent": 97, "on_the_dopant_percent": 0.7}, "free_electrons": {"with_the_dopant": {"fermi_level_above_the_conduction_edge_eV": 1.023, "fermi_level_above_the_valence_edge_eV": 3.811, "absorption_edge's_rise_eV": 1.096, "optical_mass_in_electron_masses": 0.415, "unscreened_plasma_energy_eV": 1.51}, "undoped_in_a_uniform_background": {"gap_change_eV": -0.043, "fermi_level_above_the_conduction_edge_eV": 1.044, "absorption_edge's_rise_eV": 1.099, "optical_mass_in_electron_masses": 0.408, "unscreened_plasma_energy_eV": 1.52}, "undoped_with_rigid_bands": {"fermi_level_above_the_conduction_edge_eV": 1.035, "absorption_edge's_rise_eV": 1.133, "optical_mass_in_electron_masses": 0.411, "unscreened_plasma_energy_eV": 1.52}}, "band_at_the_fermi_surface": {"slope_over_the_undoped_band's": 0.99, "at_each_pair_of_k_points": [0.99, 0.99], "with_only_the_seven_nearest_put_down_to_the_array": 0.99, "with_the_array's_own_slowing": 0.98, "weight_kept_percent": 97, "on_the_dopant_percent": 1.8, "mostly_in_its_shell": "s", "on_the_replaced_atom_when_undoped_percent": 1.7}, "scattering_potential_for_electrons_eV_ang3": 23.0}, "LAK, a meta-GGA made for gaps and bonding": {"k_mesh": "6×6×6, shifted off Γ", "spin": "It was run without spin.", "outcome": "Each dopant gives 1 free electron to the host's conduction band, or 6.9×10²⁰ cm⁻³.", "undoped_gap_eV": 2.323, "gap_change_eV": -0.008, "conduction_edge": {"shift_eV": -0.071, "weight_kept_percent": 99, "on_the_dopant_percent": 1.2}, "valence_edge": {"shift_eV": -0.063, "weight_kept_percent": 97, "on_the_dopant_percent": 0.8}, "free_electrons": {"with_the_dopant": {"fermi_level_above_the_conduction_edge_eV": 1.052, "fermi_level_above_the_valence_edge_eV": 3.368, "absorption_edge's_rise_eV": 1.139, "optical_mass_in_electron_masses": 0.406, "unscreened_plasma_energy_eV": 1.53}, "undoped_in_a_uniform_background": {"gap_change_eV": -0.006, "fermi_level_above_the_conduction_edge_eV": 1.074, "absorption_edge's_rise_eV": 1.162, "optical_mass_in_electron_masses": 0.399, "unscreened_plasma_energy_eV": 1.54}, "undoped_with_rigid_bands": {"fermi_level_above_the_conduction_edge_eV": 1.073, "absorption_edge's_rise_eV": 1.167, "optical_mass_in_electron_masses": 0.398, "unscreened_plasma_energy_eV": 1.54, "states_at_the_fermi_level_per_eV_cm3": 2.2e+21}}, "band_at_the_fermi_surface": {"slope_over_the_undoped_band's": 0.98, "at_each_pair_of_k_points": [0.98, 0.98], "with_only_the_seven_nearest_put_down_to_the_array": 0.98, "with_the_array's_own_slowing": 0.96, "weight_kept_percent": 95, "on_the_dopant_percent": 2.3, "mostly_in_its_shell": "s", "on_the_replaced_atom_when_undoped_percent": 1.7}, "scattering_potential_for_electrons_eV_ang3": 32.0}}, "run_times": ["PBEsol relaxation of a doped cell in VASP, 6 runs (64 atoms): 318 to 793 s each on 8 vCPUs (AMD EPYC, Intel Xeon).", "r²SCAN relaxation of a doped cell in VASP, 2 runs (64 atoms): 1,342 to 5,740 s each on 32 vCPUs (AMD EPYC, Intel Xeon).", "r²SCAN bands of the doped cell in VASP (64 atoms): 1,073 s on 32 vCPUs (AMD EPYC).", "r²SCAN stress of the doped cell in VASP (64 atoms): 1,323 s on 32 vCPUs (Intel Xeon).", "r²SCAN stress of the undoped cell in VASP (64 atoms): 1,134 s on 32 vCPUs (AMD EPYC).", "r²SCAN bands of the undoped cell in VASP (64 atoms): 1,115 s on 32 vCPUs (AMD EPYC).", "r²SCAN bands of the undoped cell with carriers in a uniform background in VASP (64 atoms): 833 s on 32 vCPUs (AMD EPYC).", "TASK bands of the doped cell in VASP (64 atoms): 1,162 s on 32 vCPUs (Intel Xeon).", "TASK bands of the undoped cell in VASP (64 atoms): 1,300 s on 32 vCPUs (AMD EPYC).", "TASK bands of the undoped cell with carriers in a uniform background in VASP (64 atoms): 726 s on 32 vCPUs (AMD EPYC).", "LAK bands of the doped cell in VASP (64 atoms): 819 s on 32 vCPUs (Intel Xeon).", "LAK bands of the undoped cell in VASP (64 atoms): 1,031 s on 32 vCPUs (AMD EPYC).", "LAK bands of the undoped cell with carriers in a uniform background in VASP (64 atoms): 940 s on 32 vCPUs (AMD EPYC).", "HSE06 bands of the doped cell in VASP (64 atoms): 4,100 s on 32 vCPUs (Intel Xeon).", "HSE06 bands of the undoped cell in VASP (64 atoms): 3,588 s on 32 vCPUs (AMD EPYC).", "HSE06 bands of the undoped cell with carriers in a uniform background in VASP (64 atoms): 3,774 s on 32 vCPUs (Intel Xeon)."]}